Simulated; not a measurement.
{"material": "amorphous SiO₂/largely crystalline HfO₂ with an oxide layer of 75% Pr and 25% Sc", "family": "dipole layers between amorphous silica and largely crystalline hafnia", "design": {"dopant": "Pr", "codopant": "Sc", "share": 25}, "added_cations_1e14_per_cm2": {"Pr": 5.44, "Sc": 1.81}, "method": "Learned potentials made this structure. NEP89 quenched the two films, and PET-MAD relaxed them, and then, with every mass set to 25 u, melted the middle of the stack at 5000 K, held it at 3200 K for 4.5 ps, cooled it to 1400 K in 9 ps and then to 100 K, and relaxed it. r²SCAN in our DFT code at 500 eV (PAW, Γ point, dipole correction) then relaxed it for up to 12 steps, towards 0.12 eV/Å. Atoms tagged 0 stayed where the potentials put them, and those tagged 2 moved as one body. The undoped stacks' and crystalline oxides' values were calculated beforehand in our DFT code, with the same PAW files. A threshold shift is the vacuum step of a blank, which is the same stack with a layer of HfO₂, less this stack's. The learned potential is poor for open 4f shells, so it melted La in place of Pr, and only the DFT relaxation tells the two apart. There Pr is trivalent, with its 4f electrons held in the core, so their levels are left out of the gap.", "check_against_measurements": "This method missed its check: for six elements, differences between mean shifts were 0.32 V off, where 0.25 was allowed and predicting no change gives 0.44. That supports a large change's direction, and not its size. The other quantities are unchecked. No measured shift was compared for Pr. Measured with Sc alone, in other stacks: −0.05 V for a whole film of its oxide, with fixed charge taken out (Adachi et al., ECS Transactions 11(4), 157, 2007).", "limits": "There is no silicon channel, gate metal or fixed charge, and the layer was put at the interface by hand. The potentials have no explicit long-range electrostatics. PET-MAD's energies favour large dipoles more than r²SCAN's do, so it probably exaggerates differences between layers. The slab's free faces can set its gap. The melt's height is fixed by an assumed volume for each oxide, which the added thickness mostly repeats.", "note": "This is one small glass. Its step scatters from glass to glass by 0.6 to 1.2 V, depending on the layer, so only the mean of many is a prediction. A state's shares are as our DFT code divides it among the atoms, and another division would give other shares.", "caution": "Some of these results are doubtful; see the notes after them.", "zero_of_the_shifts": "The blank only adds HfO₂ to HfO₂, which should shift nothing, yet its vacuum step lies 0.26 ± 0.05 V from that of the stack with no layer, for an unknown cause. So the zero of these shifts is unsure by about that much, and those from the blank were mostly more negative than the measured ones.", "threshold_shift_of_all_cells_V": {"mean": -0.651, "standard_error": 0.072, "cells": 128, "mean_from_the_stack_with_no_layer": -0.387}, "r2SCAN": {"vacuum_step_hafnia_less_silica_eV": -0.493, "slab_gap_eV": 4.21, "highest_filled_state_shares": {"O": 0.95, "Si": 0.01, "Hf": 0.01, "Pr": 0.04, "Sc": 0.0}, "lowest_empty_state_shares": {"O": 0.4, "Si": 0.0, "Hf": 0.58, "Pr": 0.0, "Sc": 0.02}, "threshold_shift_V": -1.209, "largest_force_left_eV_per_angstrom": 0.067, "dopants": {"Pr": {"effective_coordination_number": 5.47, "oxygen_bond_angstrom": 2.428, "share_of_its_oxygens_on_Si": 0.65, "share_of_its_oxygens_on_Hf": 0.35}, "Sc": {"effective_coordination_number": 5.37, "oxygen_bond_angstrom": 2.104, "share_of_its_oxygens_on_Si": 0.4, "share_of_its_oxygens_on_Hf": 0.6}}, "Si_O_Si_bridges": 40, "oxygens_on_one_Si": 16, "O_O_bonds": 0}, "structure_from_the_learned_potentials": {"cell_angstrom": [10.5, 10.5, 29.0], "elements": "O O O O O Si Si Si Si O Si Si O O O O O O O O Si Si O O Si Si O O O O Si O O Si Si O O Si O O Si Si Si Si O Si O O O O O O Si Si O O O Si O O O O O Si O O O O O Si O O Hf O Hf Hf Hf Hf O O O O O O O O O O O Hf O O O O O O O O O O O O O O Hf Hf Hf O O O O O Hf Hf Hf O O O O O Hf Hf Hf Hf Hf Hf O Hf O Hf Hf O O O O O Hf Hf O O Hf O O O O O O Pr O Pr O O Sc Pr O O O Pr O O Sc Pr O Pr", "tags": "01101001111001001110010101100011110000111111101110000111000000000011100122111121112121122122212112121221121221212121121212212222112211112122211211111111111111111111", "positions_angstrom": [[1.5, 6.109, 8.521], [0.619, 2.473, 11.358], [0.08, 10.361, 11.616], [9.453, 1.032, 5.194], [9.947, 6.492, 15.185], [4.208, 8.184, 6.199], [9.647, 2.476, 5.989], [0.778, 6.069, 14.322], [10.019, 8.969, 10.933], [6.4, 1.065, 10.764], [6.733, 3.665, 9.098], [3.072, 6.487, 8.387], [7.533, 4.379, 7.89], [9.945, 6.159, 10.174], [8.498, 3.562, 5.575], [2.8, 2.696, 7.513], [2.41, 1.617, 9.868], [0.196, 5.526, 12.846], [4.999, 8.398, 14.581], [9.347, 2.106, 7.552], [7.524, 4.675, 6.304], [9.7, 6.356, 11.819], [7.769, 8.031, 7.632], [10.375, 2.935, 16.222], [6.704, 9.218, 7.662], [0.186, 6.983, 8.93], [1.718, 7.402, 14.409], [3.265, 4.152, 5.428], [8.193, 6.123, 5.919], [9.105, 8.671, 5.392], [2.336, 2.59, 11.185], [3.102, 4.029, 10.906], [9.377, 0.836, 9.66], [7.249, 2.318, 11.481], [9.963, 10.041, 5.705], [0.976, 9.902, 5.186], [5.645, 8.907, 6.477], [2.952, 1.328, 8.377], [6.392, 2.197, 8.512], [1.779, 0.92, 17.831], [4.365, 5.145, 10.716], [6.249, 9.475, 14.583], [9.975, 1.307, 11.114], [2.612, 0.545, 16.443], [5.435, 4.416, 9.691], [2.338, 2.895, 5.956], [8.692, 1.741, 12.009], [3.708, 6.438, 9.892], [7.73, 3.394, 10.346], [3.351, 7.867, 7.552], [0.69, 3.065, 5.824], [9.98, 10.101, 7.327], [4.397, 5.188, 6.067], [5.939, 0.779, 9.226], [6.069, 9.549, 9.15], [2.884, 1.927, 15.619], [5.934, 4.643, 5.864], [2.359, 10.478, 5.801], [3.961, 5.355, 7.635], [3.424, 9.337, 5.379], [2.252, 0.192, 7.433], [2.692, 1.472, 5.206], [4.458, 0.77, 8.641], [8.807, 7.499, 6.526], [10.143, 7.243, 7.389], [4.354, 6.725, 5.452], [0.377, 8.464, 9.628], [6.342, 3.034, 12.568], [2.849, 2.066, 12.614], [9.003, 0.622, 8.109], [7.481, 0.161, 7.679], [10.298, 7.891, 12.149], [3.908, 4.913, 23.386], [5.058, 3.162, 23.81], [7.613, 8.487, 19.74], [5.539, 3.117, 18.707], [9.013, 6.781, 16.976], [0.209, 9.941, 18.35], [10.308, 3.172, 23.814], [3.932, 10.003, 19.508], [1.402, 10.216, 20.133], [1.49, 3.065, 19.937], [2.616, 3.17, 23.761], [1.838, 4.565, 17.832], [5.378, 4.914, 21.996], [9.249, 3.259, 19.735], [6.786, 4.787, 18.32], [5.377, 8.415, 21.994], [10.304, 10.171, 23.809], [2.917, 1.342, 19.647], [7.862, 10.17, 23.76], [7.904, 8.419, 21.802], [5.379, 1.417, 21.991], [1.592, 4.809, 14.92], [2.613, 10.167, 23.757], [8.868, 7.046, 19.022], [4.004, 6.732, 19.31], [2.657, 1.422, 21.802], [9.713, 1.332, 18.192], [2.655, 8.421, 21.797], [4.316, 1.623, 18.116], [5.055, 10.166, 23.807], [5.053, 6.664, 23.809], [4.027, 3.213, 20.05], [5.617, 6.48, 17.989], [1.243, 10.172, 22.284], [0.166, 3.319, 18.172], [7.906, 4.918, 21.805], [10.304, 6.668, 23.81], [7.581, 8.669, 14.004], [7.861, 6.672, 23.76], [6.207, 8.436, 18.242], [6.496, 3.166, 22.284], [8.23, 1.377, 19.703], [1.246, 3.172, 22.286], [6.698, 10.322, 20.133], [6.68, 6.617, 20.158], [7.908, 1.421, 21.803], [9.509, 4.978, 17.903], [7.865, 3.169, 23.761], [2.823, 4.921, 19.612], [3.906, 8.415, 23.383], [9.156, 8.419, 23.388], [8.222, 5.036, 19.65], [6.492, 6.666, 22.285], [9.159, 4.918, 23.389], [2.612, 6.671, 23.753], [3.911, 1.416, 23.385], [4.438, 4.314, 14.827], [3.212, 4.907, 16.214], [6.494, 10.167, 22.284], [0.127, 8.421, 21.998], [9.146, 9.873, 19.637], [6.815, 3.095, 20.244], [6.923, 1.563, 18.146], [5.857, 10.456, 13.327], [9.16, 1.421, 23.389], [2.736, 8.313, 19.668], [0.129, 1.424, 21.998], [2.657, 4.916, 21.8], [1.241, 6.67, 22.281], [3.957, 6.733, 16.519], [1.639, 8.538, 18.061], [0.127, 4.92, 21.996], [1.603, 6.558, 20.199], [3.881, 10.024, 16.631], [8.434, 8.932, 10.724], [8.274, 1.673, 16.054], [7.143, 6.538, 16.446], [10.135, 9.124, 14.513], [1.71, 10.063, 15.468], [8.151, 6.279, 12.232], [5.448, 10.384, 18.02], [6.491, 5.096, 14.049], [4.382, 4.62, 17.892], [5.139, 5.78, 11.983], [6.844, 3.143, 15.181], [0.914, 2.414, 14.287], [9.779, 0.808, 14.496], [6.481, 10.384, 15.923], [3.248, 8.368, 15.508], [6.655, 8.226, 11.844], [9.596, 8.817, 16.908], [4.902, 1.954, 14.131]]}, "structure_after_r2SCAN": {"cell_angstrom": [10.5, 10.5, 29.0], "elements": "O O O O O Si Si Si Si O Si Si O O O O O O O O Si Si O O Si Si O O O O Si O O Si Si O O Si O O Si Si Si Si O Si O O O O O O Si Si O O O Si O O O O O Si O O O O O Si O O Hf O Hf Hf Hf Hf O O O O O O O O O O O Hf O O O O O O O O O O O O O O Hf Hf Hf O O O O O Hf Hf Hf O O O O O Hf Hf Hf Hf Hf Hf O Hf O Hf Hf O O O O O Hf Hf O O Hf O O O O O O Pr O Pr O O Sc Pr O O O Pr O O Sc Pr O Pr", "tags": "01101001111001001110010101100011110000111111101110000111000000000011100122111121112121122122212112121221121221212121121212212222112211112122211211111111111111111111", "positions_angstrom": [[1.5, 6.109, 8.521], [0.596, 2.299, 11.412], [0.024, 10.212, 11.582], [9.453, 1.032, 5.194], [9.613, 5.574, 14.888], [4.208, 8.184, 6.199], [9.647, 2.476, 5.989], [0.482, 5.272, 14.027], [9.92, 8.816, 10.917], [6.473, 0.958, 10.688], [6.726, 3.624, 9.077], [3.072, 6.487, 8.387], [7.533, 4.379, 7.89], [9.813, 6.02, 9.948], [8.498, 3.562, 5.575], [2.8, 2.696, 7.513], [2.315, 1.548, 9.818], [-0.012, 5.112, 12.462], [4.741, 7.658, 14.402], [9.347, 2.106, 7.552], [7.524, 4.675, 6.304], [9.525, 6.087, 11.577], [7.769, 8.031, 7.632], [10.152, 2.066, 15.914], [6.704, 9.218, 7.662], [0.164, 6.935, 8.895], [1.406, 6.589, 14.306], [3.265, 4.152, 5.428], [8.193, 6.123, 5.919], [9.105, 8.671, 5.392], [2.293, 2.441, 11.183], [3.051, 3.887, 10.901], [9.346, 0.804, 9.649], [7.255, 2.213, 11.425], [9.963, 10.041, 5.705], [0.976, 9.902, 5.186], [5.645, 8.907, 6.477], [2.952, 1.328, 8.377], [6.395, 2.171, 8.462], [1.488, 0.107, 17.528], [4.29, 5.004, 10.682], [5.936, 8.776, 14.335], [9.942, 1.174, 11.102], [2.393, -0.217, 16.171], [5.393, 4.335, 9.65], [2.338, 2.895, 5.956], [8.684, 1.658, 12.013], [3.696, 6.361, 9.896], [7.719, 3.331, 10.327], [3.351, 7.867, 7.552], [0.69, 3.065, 5.824], [9.98, 10.101, 7.327], [4.397, 5.188, 6.067], [5.954, 0.744, 9.177], [6.023, 9.502, 9.109], [2.763, 1.168, 15.384], [5.934, 4.643, 5.864], [2.359, 10.478, 5.801], [3.961, 5.355, 7.635], [3.424, 9.337, 5.379], [2.252, 0.192, 7.433], [2.692, 1.472, 5.206], [4.458, 0.77, 8.641], [8.807, 7.499, 6.526], [10.143, 7.243, 7.389], [4.354, 6.725, 5.452], [0.359, 8.372, 9.648], [6.226, 2.789, 12.473], [2.845, 1.726, 12.493], [9.003, 0.622, 8.109], [7.481, 0.161, 7.679], [10.144, 7.608, 12.031], [3.548, 3.984, 23.012], [4.698, 2.233, 23.437], [7.293, 7.57, 19.374], [5.206, 2.237, 18.328], [8.722, 5.85, 16.688], [-0.093, 9.082, 18.026], [9.948, 2.243, 23.441], [3.6, 9.1, 19.196], [1.051, 9.273, 19.77], [1.164, 2.161, 19.6], [2.256, 2.241, 23.388], [1.49, 3.716, 17.493], [5.018, 3.984, 21.623], [8.924, 2.33, 19.404], [6.442, 3.896, 17.961], [5.017, 7.486, 21.62], [9.944, 9.242, 23.436], [2.622, 0.448, 19.319], [7.503, 9.24, 23.386], [7.545, 7.49, 21.429], [5.019, 0.488, 21.618], [1.264, 3.935, 14.489], [2.253, 9.238, 23.383], [8.551, 6.095, 18.726], [3.668, 5.831, 18.986], [2.297, 0.493, 21.428], [9.404, 0.433, 17.843], [2.295, 7.492, 21.424], [4.011, 0.709, 17.804], [4.695, 9.236, 23.433], [4.693, 5.734, 23.436], [3.707, 2.324, 19.69], [5.279, 5.591, 17.686], [0.883, 9.243, 21.91], [-0.125, 2.423, 17.86], [7.546, 3.989, 21.431], [9.944, 5.739, 23.437], [7.314, 7.997, 13.865], [7.501, 5.743, 23.386], [5.891, 7.544, 17.87], [6.137, 2.237, 21.911], [7.907, 0.469, 19.35], [0.887, 2.243, 21.912], [6.356, 9.401, 19.751], [6.318, 5.712, 19.778], [7.548, 0.492, 21.43], [9.153, 4.03, 17.567], [7.505, 2.24, 23.388], [2.492, 4.03, 19.256], [3.546, 7.486, 23.009], [8.796, 7.489, 23.014], [7.871, 4.089, 19.303], [6.133, 5.736, 21.912], [8.799, 3.989, 23.015], [2.252, 5.741, 23.379], [3.551, 0.486, 23.012], [4.159, 3.673, 14.512], [2.856, 4.119, 15.857], [6.134, 9.238, 21.911], [-0.232, 7.492, 21.624], [8.812, 8.966, 19.275], [6.476, 2.202, 19.874], [6.622, 0.689, 17.811], [5.584, 9.695, 13.008], [8.8, 0.492, 23.015], [2.399, 7.414, 19.296], [-0.231, 0.495, 21.625], [2.297, 3.986, 21.426], [0.882, 5.74, 21.908], [3.654, 5.91, 16.229], [1.381, 7.7, 17.641], [-0.233, 3.99, 21.622], [1.257, 5.654, 19.816], [3.557, 9.168, 16.377], [8.361, 8.836, 10.639], [7.991, 0.973, 15.778], [6.849, 5.674, 16.132], [9.794, 8.306, 14.395], [1.41, 9.462, 15.118], [7.978, 6.016, 11.937], [5.172, 9.506, 17.718], [6.172, 4.677, 13.962], [4.023, 3.732, 17.519], [5.048, 5.603, 11.961], [6.523, 2.488, 15.05], [0.743, 1.378, 14.068], [9.381, -0.034, 14.26], [6.1, 9.776, 15.609], [2.965, 7.566, 15.271], [6.504, 7.869, 11.593], [9.289, 7.87, 16.669], [4.798, 1.381, 13.914]]}, "notes_on_the_results": {"known_limit": "Where our DFT code holds a lanthanide's 4f shell in the core, it uses pslibrary's PAW files with an added f projector. That projector was set by agreement with VASP, so a repeat in VASP isn't wholly independent. "}, "run_times": ["melt and quench of 2 cells with the learned potential PET-MAD, 64 runs (164 atoms): 2,229 to 6,141 s each on 4 vCPUs (AMD EPYC, Intel Xeon).", "r²SCAN relaxation in our DFT code, 128 runs (164 atoms): 141 to 1,591 s each on 16 vCPUs (AMD EPYC, Intel Xeon).", "HSE06 single point in our DFT code, 4 runs (164 atoms): 401 to 1,098 s each on 16 vCPUs (AMD EPYC, Intel Xeon)."]}